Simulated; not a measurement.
{"formula": "Ba3CeTh2P6", "space_group": "C2/m", "property": "band gap", "method": {"name": "HSE06, without phonons or spin–orbit coupling, but for the values that name the coupling", "program": "dft", "known_error": "In our three tests on gaps that end in an empty f level, HSE06 without spin–orbit coupling lay 0 to 1.1 eV above the measured optical gap."}, "notes": ["The change that spin–orbit coupling makes to the gap is from HSE06 made self-consistent with it.", "Coordinates of k are in the reciprocal axes of the conventional cell.", "The remaining notes are on the crystal's structure and ground state.", "r²SCAN leaves the 4f electron of trivalent Ce at the Fermi level, which can make an insulator a metal. A partly filled 4f shell has several states in r²SCAN, and a calculation can end in one that is up to 0.1 eV per atom above the lowest."], "caution": "The crystal's structure or ground state is in some doubt; see the notes after the results.", "values": {"band_gap_eV": 0.87, "gap_type": "indirect", "valence_top_at": "Γ", "conduction_bottom_at": "zone-boundary point k = (0.5, 0.5, −0.5)", "least_direct_gap_eV": 1.06, "least_direct_gap_at": "zone-boundary point k = (0.5, 0.5, −0.5)", "band_gap_with_spin_orbit_eV": 0.82, "least_direct_gap_with_spin_orbit_eV": 0.92}, "structure": {"cell": {"a": 7.454, "b": 12.909, "c": 7.744, "beta": 108.71}, "sites": [["Ba", "2a", 0, 0, 0], ["Ba", "4g", 0, 0.333, 0], ["Ce", "2d", 0, 0.5, 0.5], ["Th", "4h", 0, 0.1665, 0.5], ["P", "4i", 0.2399, 0, 0.7092], ["P", "8j", 0.2345, 0.335, 0.7089]], "relaxed_in": "r²SCAN+rVV10", "starting_structure": "a calculated one from the Alexandria database"}, "ground_state": {"method": "r²SCAN+rVV10", "program": "dft", "energy_above_hull_meV_per_atom": 13, "band_gap_eV": 0.69, "band_gap_with_spin_orbit_eV": 0.66, "magnetic_order": "none"}, "notes_on_the_results": {"notes": ["The remaining notes are on the crystal's structure and ground state.", "Its Ce comes out tetravalent, with no moment, which is doubtful in a compound without N, O, F or Cl: in our tests Ce was trivalent in all 30 such compounds that had a gap and a measured structure, though most of their formulas ask for that. So the real crystal, if it exists, may have moments on Ce, and then a narrower gap or none, whatever the method's usual error."]}, "run_times": {"this_property": ["HSE06 single point with band energies, 2 runs (12 atoms): 58 s (18 k-points, bands at 1 k-point) and 3.0 min (45 k-points, bands at 9 k-points) on 16 vCPUs.", "HSE06+SOC single point with band energies (12 atoms, 18 k-points, bands at 1 k-point): 4.9 min on 16 vCPUs (AMD EPYC).", "Together these used 2.4 vCPU-hours."]}}